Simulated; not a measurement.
{"series": "Selective deposition: Si₃H₈ [trisilane] on each surface", "what_changes": "the surface", "about": "These values are gathered from the members' own records, and the series may have further members that aren't given here. A pair of members is compared in the methods that have both. The methods disagree on it if two put it in opposite orders, each by more than any stated margin, and it's otherwise too close to tell if one is within that margin. Signs are counted likewise. A percentage is null where the mean size is within the margin. Agreement between methods doesn't show that they're right.", "quantities": [{"quantity": "the whole molecule's adsorption energy, in eV", "methods_and_checks": ["Plane-wave PAW DFT on slabs in the DFT code. Learned potentials proposed the structures, r²SCAN+rVV10 converged them, and any other method is a single point on those. Energies have no zero-point terms. The fastest of the searched reactions is taken for each member, by transition-state theory at 250 °C and 10 Pa, so its sort can change along the series. No rate can exceed the gas's collisions with a site. A star marks what is bound to the surface, and an amorphous face is one small patch, whose sites may not be typical. A product can fall back until its by-product leaves, or until a further step uses it up, which is assumed to take a second. An H atom that splits off an arriving molecule on a metal is assumed not to return. This method's transition states missed our check against measurements: r²SCAN+rVV10 put 18 of 19, mostly of small molecules on silicon and metals, lower against the gas than experiments do, and was off by 0.38 eV on average (76% of their mean size, or 3.7 decades in a rate at 250 °C), and rev-vdW-DF2 by 0.30 eV (59%). A second check judged r²SCAN+rVV10's mean errors by pass marks that we fixed beforehand. Its measurements are mostly of small molecules, and its desorptions mostly of weakly bound ones, near 200 K. The 55 free-energy barriers to desorption from metals were 22% off, mostly too high, which passes, but is no better than guessing one value for all (rev-vdW-DF2 was 30% off, mostly too low, and misses). Without Au and Ag r²SCAN+rVV10's error is 32%, which would miss. The 31 on bare oxides and graphite were 18% off, which passes (rev-vdW-DF2 was 29% off, and misses). The 20 prefactors of desorption were 1.5 decades off, mostly too high, which only just passes, but is no better than guessing one value for all. The 16 free-energy barriers to a first reaction on metals were 26% off, mostly too low, which misses (rev-vdW-DF2 was 26% off, mostly too low, and misses). The 14 free-energy barriers to a layer's decomposition on metals were 51% off, mostly too high, which misses, and is no better than guessing one value for all (rev-vdW-DF2 was 50% off, and misses). The worst was four times too high, in a perfect layer that left its fragments no free site, and 3 more layers gave no value. The 10 chances that a precursor reacts at a collision were 4.2 decades off, too high in 8, which misses, and is no better than guessing one value for all (rev-vdW-DF2 was 4.0 decades off, too high in 8, and misses). About half of those references are our estimates from the dose that saturates a face, whereas the calculation is for its best site. The 12 chances that H₂ or CH₄ reacts at a collision with a metal were 1.6 decades off, too high in 12, which passes (rev-vdW-DF2 was 1.0 decades off, too high in 10, and passes). The 43 full layers' densities were 27% off, which misses. On metals the outcome was right for 42 of 43 molecules that react on heating, and 18 of 27 that leave whole, which misses. Another 5 of its slowest cases hadn't ended. No rate was checked for a precursor of Mo, Ru or Hf, on a native oxide, or for any precursor on a layer. These are calculated steps on ideal slabs, and no forecast of whether or where a film grows, even where the methods agree. A rule that we built on such steps called 22 of 50 published cases of selective deposition rightly (44%), where always saying “no selectivity” gets 25."], "members": [{"member": "Ge(100)-(2×1), with one H on each dimer atom", "note": "Our H-terminated Ge(100) is taken to keep all its H, but a dimer's loss of H₂ costs only 1.3 eV on average in r²SCAN+rVV10. So a hot face has some bare dimers, whose reactions are left out, and can outweigh those that are given.", "r²SCAN+rVV10": -0.46, "rev-vdW-DF2": -0.43, "optB88-vdW": -0.58, "HSE06-D3(BJ)": -0.69, "ωB97M-V": -0.62}, {"member": "Si(100)-(2×1), with one Cl on each dimer atom", "r²SCAN+rVV10": -0.31, "rev-vdW-DF2": -0.32, "optB88-vdW": -0.46, "HSE06-D3(BJ)": -0.41, "ωB97M-V": -0.37}, {"member": "Si(100)-(2×1), with one H on each dimer atom", "note": "Our H-terminated Si(100) is taken to keep all its H, but a dimer's loss of H₂ costs only 2.2 eV on average in r²SCAN+rVV10. So a hot face has some bare dimers, whose reactions are left out, and can outweigh those that are given.", "r²SCAN+rVV10": -0.43, "rev-vdW-DF2": -0.45, "optB88-vdW": -0.59, "HSE06-D3(BJ)": -0.67, "ωB97M-V": -0.62}, {"member": "Si(110), with one H on each top Si atom", "r²SCAN+rVV10": -0.33, "rev-vdW-DF2": -0.36, "optB88-vdW": -0.49, "HSE06-D3(BJ)": -0.5, "ωB97M-V": -0.44}, {"member": "Si₀.₅Ge₀.₅(100)-(2×1), with one Cl on each dimer atom", "r²SCAN+rVV10": -0.32, "rev-vdW-DF2": -0.32, "optB88-vdW": -0.46, "HSE06-D3(BJ)": -0.43, "ωB97M-V": -0.39}, {"member": "Si₀.₅Ge₀.₅(100)-(2×1), with one H on each dimer atom", "note": "Our H-terminated SiGe(100) is taken to keep all its H, but a dimer's loss of H₂ costs only 1.7 eV on average in r²SCAN+rVV10. So a hot face has some bare dimers, whose reactions are left out, and can outweigh those that are given.", "r²SCAN+rVV10": -0.45, "rev-vdW-DF2": -0.45, "optB88-vdW": -0.59, "HSE06-D3(BJ)": -0.69, "ωB97M-V": -0.63}, {"member": "amorphous Al₂O₃ with 7.2 OH per nm²", "note": "One of the face's protons moved to, or well towards, another atom under the bound molecule. The binding includes that, and no barrier to it was searched for.", "r²SCAN+rVV10": -0.83, "rev-vdW-DF2": -0.73, "optB88-vdW": -0.96, "HSE06-D3(BJ)": -1.01, "ωB97M-V": -0.94}, {"member": "amorphous HfO₂ with 6.7 OH per nm²", "r²SCAN+rVV10": -0.77, "rev-vdW-DF2": -0.65, "optB88-vdW": -0.88, "HSE06-D3(BJ)": -1.04, "ωB97M-V": -0.88}, {"member": "amorphous SiO₂ with 4.1 OH per nm²", "r²SCAN+rVV10": -0.65, "rev-vdW-DF2": -0.64, "optB88-vdW": -0.9, "HSE06-D3(BJ)": -0.85, "ωB97M-V": -0.73}, {"member": "amorphous Si₂N₂O with 1.7 NH₂, 3.4 OH and 3.4 NH per nm²", "r²SCAN+rVV10": -0.58, "rev-vdW-DF2": -0.52, "optB88-vdW": -0.72, "HSE06-D3(BJ)": -0.73, "ωB97M-V": -0.69}, {"member": "amorphous Si₃N₄ with 4.3 NH₂ and 4.3 NH per nm²", "r²SCAN+rVV10": -0.6, "rev-vdW-DF2": -0.53, "optB88-vdW": -0.7, "HSE06-D3(BJ)": -0.8, "ωB97M-V": -0.7}, {"member": "bare Ge(100), with buckled dimers (p(2×2))", "note": "Scissions were searched for within a row of dimers. One across the trough between two rows is given only if a pose fell that way, and its top might be lower, as one molecule's was by 0.25 eV.", "r²SCAN+rVV10": -0.78, "rev-vdW-DF2": -0.59, "optB88-vdW": -0.68, "HSE06-D3(BJ)": -1.1}, {"member": "bare Si(100), with buckled dimers (p(2×2))", "note": "Scissions were searched for within a row of dimers. One across the trough between two rows is given only if a pose fell that way, and its top might be lower, as one molecule's was by 0.25 eV.", "r²SCAN+rVV10": -0.77, "rev-vdW-DF2": -0.78, "optB88-vdW": -0.9, "HSE06-D3(BJ)": -1.05}, {"member": "bare Si₀.₅Ge₀.₅(100), with buckled dimers (p(2×2))", "note": "Scissions were searched for within a row of dimers. One across the trough between two rows is given only if a pose fell that way, and its top might be lower, as one molecule's was by 0.25 eV.", "r²SCAN+rVV10": -0.77, "rev-vdW-DF2": -0.71, "optB88-vdW": -0.84, "HSE06-D3(BJ)": -1.02}, {"member": "dried amorphous SiO₂, with strained, exposed Si and 1.4 free OH per nm²", "r²SCAN+rVV10": -0.57, "rev-vdW-DF2": -0.52, "optB88-vdW": -0.78, "HSE06-D3(BJ)": -0.75, "ωB97M-V": -0.66}, {"member": "methylated amorphous SiO₂ (a model of SiOCH), with 2.8 Si–CH₃ and 1.4 OH per nm²", "r²SCAN+rVV10": -0.48, "rev-vdW-DF2": -0.49, "optB88-vdW": -0.71, "HSE06-D3(BJ)": -0.68, "ωB97M-V": -0.57}], "agreement": {"margin": 0.03, "all methods": {"on_each_member's_sign": {"agree": 16, "disagree": 0}, "on_each_pair's_order": {"agree": 85, "disagree": 14, "too_close_to_tell": 21}}, "rev-vdW-DF2 against r²SCAN+rVV10": {"on_each_member's_sign": {"agree": 16, "disagree": 0}, "on_each_pair's_order": {"agree": 97, "disagree": 2, "too_close_to_tell": 21}, "mean_difference": 0.0381, "mean_absolute_difference_as_percent_of_the_mean_size": 8.5, "mean_absolute_difference_in_changes_between_members_as_percent_of_their_mean_size": 31.7}, "optB88-vdW against r²SCAN+rVV10": {"on_each_member's_sign": {"agree": 16, "disagree": 0}, "on_each_pair's_order": {"agree": 93, "disagree": 4, "too_close_to_tell": 23}, "mean_difference": -0.134, "mean_absolute_difference_as_percent_of_the_mean_size": 25.7, "mean_absolute_difference_in_changes_between_members_as_percent_of_their_mean_size": 37.2}, "HSE06-D3(BJ) against r²SCAN+rVV10": {"on_each_member's_sign": {"agree": 16, "disagree": 0}, "on_each_pair's_order": {"agree": 98, "disagree": 2, "too_close_to_tell": 20}, "mean_difference": -0.208, "mean_absolute_difference_as_percent_of_the_mean_size": 36.5, "mean_absolute_difference_in_changes_between_members_as_percent_of_their_mean_size": 33.1}, "ωB97M-V against r²SCAN+rVV10": {"on_each_member's_sign": {"agree": 13, "disagree": 0}, "on_each_pair's_order": {"agree": 64, "disagree": 1, "too_close_to_tell": 13}, "mean_difference": -0.112, "mean_absolute_difference_as_percent_of_the_mean_size": 21.5, "mean_absolute_difference_in_changes_between_members_as_percent_of_their_mean_size": 23.4}}}, {"quantity": "the energy of the fastest reaction's top, from the reactants, in eV", "methods_and_checks": ["Plane-wave PAW DFT on slabs in the DFT code. Learned potentials proposed the structures, r²SCAN+rVV10 converged them, and any other method is a single point on those. Energies have no zero-point terms. The fastest of the searched reactions is taken for each member, by transition-state theory at 250 °C and 10 Pa, so its sort can change along the series. No rate can exceed the gas's collisions with a site. A star marks what is bound to the surface, and an amorphous face is one small patch, whose sites may not be typical. A product can fall back until its by-product leaves, or until a further step uses it up, which is assumed to take a second. An H atom that splits off an arriving molecule on a metal is assumed not to return. This method's transition states missed our check against measurements: r²SCAN+rVV10 put 18 of 19, mostly of small molecules on silicon and metals, lower against the gas than experiments do, and was off by 0.38 eV on average (76% of their mean size, or 3.7 decades in a rate at 250 °C), and rev-vdW-DF2 by 0.30 eV (59%). A second check judged r²SCAN+rVV10's mean errors by pass marks that we fixed beforehand. Its measurements are mostly of small molecules, and its desorptions mostly of weakly bound ones, near 200 K. The 55 free-energy barriers to desorption from metals were 22% off, mostly too high, which passes, but is no better than guessing one value for all (rev-vdW-DF2 was 30% off, mostly too low, and misses). Without Au and Ag r²SCAN+rVV10's error is 32%, which would miss. The 31 on bare oxides and graphite were 18% off, which passes (rev-vdW-DF2 was 29% off, and misses). The 20 prefactors of desorption were 1.5 decades off, mostly too high, which only just passes, but is no better than guessing one value for all. The 16 free-energy barriers to a first reaction on metals were 26% off, mostly too low, which misses (rev-vdW-DF2 was 26% off, mostly too low, and misses). The 14 free-energy barriers to a layer's decomposition on metals were 51% off, mostly too high, which misses, and is no better than guessing one value for all (rev-vdW-DF2 was 50% off, and misses). The worst was four times too high, in a perfect layer that left its fragments no free site, and 3 more layers gave no value. The 10 chances that a precursor reacts at a collision were 4.2 decades off, too high in 8, which misses, and is no better than guessing one value for all (rev-vdW-DF2 was 4.0 decades off, too high in 8, and misses). About half of those references are our estimates from the dose that saturates a face, whereas the calculation is for its best site. The 12 chances that H₂ or CH₄ reacts at a collision with a metal were 1.6 decades off, too high in 12, which passes (rev-vdW-DF2 was 1.0 decades off, too high in 10, and passes). The 43 full layers' densities were 27% off, which misses. On metals the outcome was right for 42 of 43 molecules that react on heating, and 18 of 27 that leave whole, which misses. Another 5 of its slowest cases hadn't ended. No rate was checked for a precursor of Mo, Ru or Hf, on a native oxide, or for any precursor on a layer. These are calculated steps on ideal slabs, and no forecast of whether or where a film grows, even where the methods agree. A rule that we built on such steps called 22 of 50 published cases of selective deposition rightly (44%), where always saying “no selectivity” gets 25."], "members": [{"member": "Ge(100)-(2×1), with one H on each dimer atom", "note": "Ge–H* + Si₃H₈ → Ge–SiH(SiH₃)₂* + H₂. Our H-terminated Ge(100) is taken to keep all its H, but a dimer's loss of H₂ costs only 1.3 eV on average in r²SCAN+rVV10. So a hot face has some bare dimers, whose reactions are left out, and can outweigh those that are given.", "r²SCAN+rVV10": 1.25, "rev-vdW-DF2": 0.98, "optB88-vdW": 0.86, "HSE06-D3(BJ)": 1.0, "ωB97M-V": 1.51}, {"member": "Si(100)-(2×1), with one Cl on each dimer atom", "note": "Cl* + Si₃H₈ → H* + SiH(SiH₃)₂Cl.", "r²SCAN+rVV10": 1.33, "rev-vdW-DF2": 1.21, "optB88-vdW": 1.11, "HSE06-D3(BJ)": 1.19, "ωB97M-V": 1.35}, {"member": "Si(100)-(2×1), with one H on each dimer atom", "note": "Si–H* + Si₃H₈ → Si–SiH₃* + SiH₃(SiH₃). Our H-terminated Si(100) is taken to keep all its H, but a dimer's loss of H₂ costs only 2.2 eV on average in r²SCAN+rVV10. So a hot face has some bare dimers, whose reactions are left out, and can outweigh those that are given.", "r²SCAN+rVV10": 1.73, "rev-vdW-DF2": 1.68, "optB88-vdW": 1.69, "HSE06-D3(BJ)": 1.59, "ωB97M-V": 2.05}, {"member": "Si(110), with one H on each top Si atom", "note": "Si–H* + Si₃H₈ → Si–SiH₃* + SiH₃(SiH₃).", "r²SCAN+rVV10": 2.02, "rev-vdW-DF2": 1.97, "optB88-vdW": 1.99, "HSE06-D3(BJ)": 1.87, "ωB97M-V": 2.35}, {"member": "Si₀.₅Ge₀.₅(100)-(2×1), with one Cl on each dimer atom", "note": "Cl* + Si₃H₈ → H* + SiH(SiH₃)₂Cl.", "r²SCAN+rVV10": 1.1, "rev-vdW-DF2": 1.03, "optB88-vdW": 0.88, "HSE06-D3(BJ)": 0.96, "ωB97M-V": 0.98}, {"member": "Si₀.₅Ge₀.₅(100)-(2×1), with one H on each dimer atom", "note": "Ge–H* + Si₃H₈ → Ge–SiH(SiH₃)₂* + H₂. Our H-terminated SiGe(100) is taken to keep all its H, but a dimer's loss of H₂ costs only 1.7 eV on average in r²SCAN+rVV10. So a hot face has some bare dimers, whose reactions are left out, and can outweigh those that are given.", "r²SCAN+rVV10": 1.46, "rev-vdW-DF2": 1.19, "optB88-vdW": 1.1, "HSE06-D3(BJ)": 1.17, "ωB97M-V": 1.59}, {"member": "amorphous Al₂O₃ with 7.2 OH per nm²", "note": "O–H* + Si₃H₈ → O–SiH₂(SiH₃)* + SiH₄. One of the face's protons moved to, or well towards, another atom under the bound molecule. The binding includes that, and no barrier to it was searched for.", "r²SCAN+rVV10": 0.24, "rev-vdW-DF2": 0.35, "optB88-vdW": 0.19, "HSE06-D3(BJ)": 0.0, "ωB97M-V": 0.2}, {"member": "amorphous HfO₂ with 6.7 OH per nm²", "note": "O–H* + Si₃H₈ → O–SiH(SiH₃)₂* + H₂.", "r²SCAN+rVV10": 0.25, "rev-vdW-DF2": 0.36, "optB88-vdW": 0.2, "HSE06-D3(BJ)": 0.08, "ωB97M-V": 0.25}, {"member": "amorphous SiO₂ with 4.1 OH per nm²", "note": "O–H* + Si₃H₈ → O–SiH(SiH₃)₂* + H₂.", "r²SCAN+rVV10": 1.0, "rev-vdW-DF2": 0.97, "optB88-vdW": 0.79, "HSE06-D3(BJ)": 0.93, "ωB97M-V": 1.21}, {"member": "amorphous Si₂N₂O with 1.7 NH₂, 3.4 OH and 3.4 NH per nm²", "note": "O–H* + Si₃H₈ → O–SiH(SiH₃)₂* + H₂.", "r²SCAN+rVV10": 0.89, "rev-vdW-DF2": 0.89, "optB88-vdW": 0.76, "HSE06-D3(BJ)": 0.74, "ωB97M-V": 0.92}, {"member": "amorphous Si₃N₄ with 4.3 NH₂ and 4.3 NH per nm²", "note": "N–H* + Si₃H₈ → N–SiH₂(SiH₃)* + SiH₄. Its saddle is very loose, or another motion's.", "r²SCAN+rVV10": 0.68, "rev-vdW-DF2": 0.65, "optB88-vdW": 0.51, "HSE06-D3(BJ)": 0.38, "ωB97M-V": 0.56}, {"member": "bare Ge(100), with buckled dimers (p(2×2))", "note": "Si₃H₈ → SiH(SiH₃)₂* + H*. Scissions were searched for within a row of dimers. One across the trough between two rows is given only if a pose fell that way, and its top might be lower, as one molecule's was by 0.25 eV.", "r²SCAN+rVV10": -0.29, "rev-vdW-DF2": -0.09, "optB88-vdW": -0.12, "HSE06-D3(BJ)": -0.44}, {"member": "bare Si₀.₅Ge₀.₅(100), with buckled dimers (p(2×2))", "note": "Si₃H₈ → SiH(SiH₃)₂* + H*. Scissions were searched for within a row of dimers. One across the trough between two rows is given only if a pose fell that way, and its top might be lower, as one molecule's was by 0.25 eV.", "r²SCAN+rVV10": -0.57, "rev-vdW-DF2": -0.37, "optB88-vdW": -0.4, "HSE06-D3(BJ)": -0.72}, {"member": "dried amorphous SiO₂, with strained, exposed Si and 1.4 free OH per nm²", "note": "Si₃H₈ → SiH(SiH₃)₂* + H*, opening one of the face's Si–O bonds.", "r²SCAN+rVV10": -0.12, "rev-vdW-DF2": -0.07, "optB88-vdW": -0.24, "HSE06-D3(BJ)": -0.25, "ωB97M-V": -0.12}, {"member": "methylated amorphous SiO₂ (a model of SiOCH), with 2.8 Si–CH₃ and 1.4 OH per nm²", "note": "O–H* + Si₃H₈ → O–SiH(SiH₃)₂* + H₂.", "r²SCAN+rVV10": 1.11, "rev-vdW-DF2": 1.09, "optB88-vdW": 0.94, "HSE06-D3(BJ)": 0.99, "ωB97M-V": 1.19}], "agreement": {"margin": 0.03, "all methods": {"on_each_member's_sign": {"agree": 14, "disagree": 0, "too_close_to_tell": 1}, "on_each_pair's_order": {"agree": 94, "disagree": 5, "too_close_to_tell": 6}}, "rev-vdW-DF2 against r²SCAN+rVV10": {"on_each_member's_sign": {"agree": 15, "disagree": 0}, "on_each_pair's_order": {"agree": 98, "disagree": 2, "too_close_to_tell": 5}, "mean_difference": -0.016, "mean_absolute_difference_as_percent_of_the_mean_size": 11.3, "mean_absolute_difference_in_changes_between_members_as_percent_of_their_mean_size": 18.0}, "optB88-vdW against r²SCAN+rVV10": {"on_each_member's_sign": {"agree": 15, "disagree": 0}, "on_each_pair's_order": {"agree": 98, "disagree": 2, "too_close_to_tell": 5}, "mean_difference": -0.121, "mean_absolute_difference_as_percent_of_the_mean_size": 17.8, "mean_absolute_difference_in_changes_between_members_as_percent_of_their_mean_size": 20.5}, "HSE06-D3(BJ) against r²SCAN+rVV10": {"on_each_member's_sign": {"agree": 14, "disagree": 0, "too_close_to_tell": 1}, "on_each_pair's_order": {"agree": 100, "disagree": 0, "too_close_to_tell": 5}, "mean_difference": -0.173, "mean_absolute_difference_as_percent_of_the_mean_size": 18.4, "mean_absolute_difference_in_changes_between_members_as_percent_of_their_mean_size": 8.0}, "ωB97M-V against r²SCAN+rVV10": {"on_each_member's_sign": {"agree": 13, "disagree": 0}, "on_each_pair's_order": {"agree": 73, "disagree": 2, "too_close_to_tell": 3}, "mean_difference": 0.0846, "mean_absolute_difference_as_percent_of_the_mean_size": 12.6, "mean_absolute_difference_in_changes_between_members_as_percent_of_their_mean_size": 25.3}}}, {"quantity": "the fastest reaction's barrier from the bound molecule, in eV", "methods_and_checks": ["Plane-wave PAW DFT on slabs in the DFT code. Learned potentials proposed the structures, r²SCAN+rVV10 converged them, and any other method is a single point on those. Energies have no zero-point terms. The fastest of the searched reactions is taken for each member, by transition-state theory at 250 °C and 10 Pa, so its sort can change along the series. No rate can exceed the gas's collisions with a site. A star marks what is bound to the surface, and an amorphous face is one small patch, whose sites may not be typical. A product can fall back until its by-product leaves, or until a further step uses it up, which is assumed to take a second. An H atom that splits off an arriving molecule on a metal is assumed not to return. This method's transition states missed our check against measurements: r²SCAN+rVV10 put 18 of 19, mostly of small molecules on silicon and metals, lower against the gas than experiments do, and was off by 0.38 eV on average (76% of their mean size, or 3.7 decades in a rate at 250 °C), and rev-vdW-DF2 by 0.30 eV (59%). A second check judged r²SCAN+rVV10's mean errors by pass marks that we fixed beforehand. Its measurements are mostly of small molecules, and its desorptions mostly of weakly bound ones, near 200 K. The 55 free-energy barriers to desorption from metals were 22% off, mostly too high, which passes, but is no better than guessing one value for all (rev-vdW-DF2 was 30% off, mostly too low, and misses). Without Au and Ag r²SCAN+rVV10's error is 32%, which would miss. The 31 on bare oxides and graphite were 18% off, which passes (rev-vdW-DF2 was 29% off, and misses). The 20 prefactors of desorption were 1.5 decades off, mostly too high, which only just passes, but is no better than guessing one value for all. The 16 free-energy barriers to a first reaction on metals were 26% off, mostly too low, which misses (rev-vdW-DF2 was 26% off, mostly too low, and misses). The 14 free-energy barriers to a layer's decomposition on metals were 51% off, mostly too high, which misses, and is no better than guessing one value for all (rev-vdW-DF2 was 50% off, and misses). The worst was four times too high, in a perfect layer that left its fragments no free site, and 3 more layers gave no value. The 10 chances that a precursor reacts at a collision were 4.2 decades off, too high in 8, which misses, and is no better than guessing one value for all (rev-vdW-DF2 was 4.0 decades off, too high in 8, and misses). About half of those references are our estimates from the dose that saturates a face, whereas the calculation is for its best site. The 12 chances that H₂ or CH₄ reacts at a collision with a metal were 1.6 decades off, too high in 12, which passes (rev-vdW-DF2 was 1.0 decades off, too high in 10, and passes). The 43 full layers' densities were 27% off, which misses. On metals the outcome was right for 42 of 43 molecules that react on heating, and 18 of 27 that leave whole, which misses. Another 5 of its slowest cases hadn't ended. No rate was checked for a precursor of Mo, Ru or Hf, on a native oxide, or for any precursor on a layer. These are calculated steps on ideal slabs, and no forecast of whether or where a film grows, even where the methods agree. A rule that we built on such steps called 22 of 50 published cases of selective deposition rightly (44%), where always saying “no selectivity” gets 25."], "members": [{"member": "Ge(100)-(2×1), with one H on each dimer atom", "note": "Ge–H* + Si₃H₈ → Ge–SiH(SiH₃)₂* + H₂. Our H-terminated Ge(100) is taken to keep all its H, but a dimer's loss of H₂ costs only 1.3 eV on average in r²SCAN+rVV10. So a hot face has some bare dimers, whose reactions are left out, and can outweigh those that are given.", "r²SCAN+rVV10": 1.71, "rev-vdW-DF2": 1.4, "optB88-vdW": 1.43, "HSE06-D3(BJ)": 1.69, "ωB97M-V": 2.13}, {"member": "Si(100)-(2×1), with one Cl on each dimer atom", "note": "Cl* + Si₃H₈ → H* + SiH(SiH₃)₂Cl.", "r²SCAN+rVV10": 1.64, "rev-vdW-DF2": 1.53, "optB88-vdW": 1.57, "HSE06-D3(BJ)": 1.6, "ωB97M-V": 1.72}, {"member": "Si(100)-(2×1), with one H on each dimer atom", "note": "Si–H* + Si₃H₈ → Si–SiH₃* + SiH₃(SiH₃). Our H-terminated Si(100) is taken to keep all its H, but a dimer's loss of H₂ costs only 2.2 eV on average in r²SCAN+rVV10. So a hot face has some bare dimers, whose reactions are left out, and can outweigh those that are given.", "r²SCAN+rVV10": 2.16, "rev-vdW-DF2": 2.13, "optB88-vdW": 2.28, "HSE06-D3(BJ)": 2.26, "ωB97M-V": 2.67}, {"member": "Si(110), with one H on each top Si atom", "note": "Si–H* + Si₃H₈ → Si–SiH₃* + SiH₃(SiH₃).", "r²SCAN+rVV10": 2.35, "rev-vdW-DF2": 2.33, "optB88-vdW": 2.48, "HSE06-D3(BJ)": 2.37, "ωB97M-V": 2.79}, {"member": "Si₀.₅Ge₀.₅(100)-(2×1), with one Cl on each dimer atom", "note": "Cl* + Si₃H₈ → H* + SiH(SiH₃)₂Cl.", "r²SCAN+rVV10": 1.42, "rev-vdW-DF2": 1.34, "optB88-vdW": 1.34, "HSE06-D3(BJ)": 1.39, "ωB97M-V": 1.36}, {"member": "Si₀.₅Ge₀.₅(100)-(2×1), with one H on each dimer atom", "note": "Ge–H* + Si₃H₈ → Ge–SiH(SiH₃)₂* + H₂. Our H-terminated SiGe(100) is taken to keep all its H, but a dimer's loss of H₂ costs only 1.7 eV on average in r²SCAN+rVV10. So a hot face has some bare dimers, whose reactions are left out, and can outweigh those that are given.", "r²SCAN+rVV10": 1.91, "rev-vdW-DF2": 1.64, "optB88-vdW": 1.7, "HSE06-D3(BJ)": 1.86, "ωB97M-V": 2.22}, {"member": "amorphous Al₂O₃ with 7.2 OH per nm²", "note": "O–H* + Si₃H₈ → O–SiH₂(SiH₃)* + SiH₄. One of the face's protons moved to, or well towards, another atom under the bound molecule. The binding includes that, and no barrier to it was searched for.", "r²SCAN+rVV10": 1.06, "rev-vdW-DF2": 1.09, "optB88-vdW": 1.14, "HSE06-D3(BJ)": 1.02, "ωB97M-V": 1.14}, {"member": "amorphous HfO₂ with 6.7 OH per nm²", "note": "O–H* + Si₃H₈ → O–SiH(SiH₃)₂* + H₂.", "r²SCAN+rVV10": 1.02, "rev-vdW-DF2": 1.01, "optB88-vdW": 1.08, "HSE06-D3(BJ)": 1.12, "ωB97M-V": 1.13}, {"member": "amorphous SiO₂ with 4.1 OH per nm²", "note": "O–H* + Si₃H₈ → O–SiH(SiH₃)₂* + H₂.", "r²SCAN+rVV10": 1.65, "rev-vdW-DF2": 1.61, "optB88-vdW": 1.69, "HSE06-D3(BJ)": 1.78, "ωB97M-V": 1.95}, {"member": "amorphous Si₂N₂O with 1.7 NH₂, 3.4 OH and 3.4 NH per nm²", "note": "O–H* + Si₃H₈ → O–SiH(SiH₃)₂* + H₂.", "r²SCAN+rVV10": 1.47, "rev-vdW-DF2": 1.41, "optB88-vdW": 1.48, "HSE06-D3(BJ)": 1.47, "ωB97M-V": 1.61}, {"member": "amorphous Si₃N₄ with 4.3 NH₂ and 4.3 NH per nm²", "note": "N–H* + Si₃H₈ → N–SiH₂(SiH₃)* + SiH₄. Its saddle is very loose, or another motion's.", "r²SCAN+rVV10": 1.28, "rev-vdW-DF2": 1.18, "optB88-vdW": 1.22, "HSE06-D3(BJ)": 1.18, "ωB97M-V": 1.27}, {"member": "bare Ge(100), with buckled dimers (p(2×2))", "note": "Si₃H₈ → SiH(SiH₃)₂* + H*. Scissions were searched for within a row of dimers. One across the trough between two rows is given only if a pose fell that way, and its top might be lower, as one molecule's was by 0.25 eV.", "r²SCAN+rVV10": 0.49, "rev-vdW-DF2": 0.51, "optB88-vdW": 0.56, "HSE06-D3(BJ)": 0.66}, {"member": "bare Si₀.₅Ge₀.₅(100), with buckled dimers (p(2×2))", "note": "Si₃H₈ → SiH(SiH₃)₂* + H*. Scissions were searched for within a row of dimers. One across the trough between two rows is given only if a pose fell that way, and its top might be lower, as one molecule's was by 0.25 eV.", "r²SCAN+rVV10": 0.2, "rev-vdW-DF2": 0.34, "optB88-vdW": 0.43, "HSE06-D3(BJ)": 0.29}, {"member": "dried amorphous SiO₂, with strained, exposed Si and 1.4 free OH per nm²", "note": "Si₃H₈ → SiH(SiH₃)₂* + H*, opening one of the face's Si–O bonds.", "r²SCAN+rVV10": 0.46, "rev-vdW-DF2": 0.46, "optB88-vdW": 0.54, "HSE06-D3(BJ)": 0.5, "ωB97M-V": 0.55}, {"member": "methylated amorphous SiO₂ (a model of SiOCH), with 2.8 Si–CH₃ and 1.4 OH per nm²", "note": "O–H* + Si₃H₈ → O–SiH(SiH₃)₂* + H₂.", "r²SCAN+rVV10": 1.59, "rev-vdW-DF2": 1.59, "optB88-vdW": 1.65, "HSE06-D3(BJ)": 1.66, "ωB97M-V": 1.76}], "agreement": {"margin": 0.03, "all methods": {"on_each_member's_sign": {"agree": 15, "disagree": 0}, "on_each_pair's_order": {"agree": 95, "disagree": 6, "too_close_to_tell": 4}}, "rev-vdW-DF2 against r²SCAN+rVV10": {"on_each_member's_sign": {"agree": 15, "disagree": 0}, "on_each_pair's_order": {"agree": 96, "disagree": 4, "too_close_to_tell": 5}, "mean_difference": -0.056, "mean_absolute_difference_as_percent_of_the_mean_size": 6.0, "mean_absolute_difference_in_changes_between_members_as_percent_of_their_mean_size": 16.8}, "optB88-vdW against r²SCAN+rVV10": {"on_each_member's_sign": {"agree": 15, "disagree": 0}, "on_each_pair's_order": {"agree": 97, "disagree": 5, "too_close_to_tell": 3}, "mean_difference": 0.012, "mean_absolute_difference_as_percent_of_the_mean_size": 7.7, "mean_absolute_difference_in_changes_between_members_as_percent_of_their_mean_size": 20.6}, "HSE06-D3(BJ) against r²SCAN+rVV10": {"on_each_member's_sign": {"agree": 15, "disagree": 0}, "on_each_pair's_order": {"agree": 99, "disagree": 3, "too_close_to_tell": 3}, "mean_difference": 0.0293, "mean_absolute_difference_as_percent_of_the_mean_size": 4.9, "mean_absolute_difference_in_changes_between_members_as_percent_of_their_mean_size": 12.7}, "ωB97M-V against r²SCAN+rVV10": {"on_each_member's_sign": {"agree": 13, "disagree": 0}, "on_each_pair's_order": {"agree": 75, "disagree": 1, "too_close_to_tell": 2}, "mean_difference": 0.198, "mean_absolute_difference_as_percent_of_the_mean_size": 13.8, "mean_absolute_difference_in_changes_between_members_as_percent_of_their_mean_size": 36.7}}}, {"quantity": "the fastest reaction's effective free-energy barrier G at 250 °C and 10 Pa, in eV, such that its rate for a site is (kT/h) exp(−G/kT)", "methods_and_checks": ["Plane-wave PAW DFT on slabs in the DFT code. Learned potentials proposed the structures, r²SCAN+rVV10 converged them, and any other method is a single point on those. Energies have no zero-point terms. The fastest of the searched reactions is taken for each member, by transition-state theory at 250 °C and 10 Pa, so its sort can change along the series. No rate can exceed the gas's collisions with a site. A star marks what is bound to the surface, and an amorphous face is one small patch, whose sites may not be typical. A product can fall back until its by-product leaves, or until a further step uses it up, which is assumed to take a second. An H atom that splits off an arriving molecule on a metal is assumed not to return. This method's transition states missed our check against measurements: r²SCAN+rVV10 put 18 of 19, mostly of small molecules on silicon and metals, lower against the gas than experiments do, and was off by 0.38 eV on average (76% of their mean size, or 3.7 decades in a rate at 250 °C), and rev-vdW-DF2 by 0.30 eV (59%). A second check judged r²SCAN+rVV10's mean errors by pass marks that we fixed beforehand. Its measurements are mostly of small molecules, and its desorptions mostly of weakly bound ones, near 200 K. The 55 free-energy barriers to desorption from metals were 22% off, mostly too high, which passes, but is no better than guessing one value for all (rev-vdW-DF2 was 30% off, mostly too low, and misses). Without Au and Ag r²SCAN+rVV10's error is 32%, which would miss. The 31 on bare oxides and graphite were 18% off, which passes (rev-vdW-DF2 was 29% off, and misses). The 20 prefactors of desorption were 1.5 decades off, mostly too high, which only just passes, but is no better than guessing one value for all. The 16 free-energy barriers to a first reaction on metals were 26% off, mostly too low, which misses (rev-vdW-DF2 was 26% off, mostly too low, and misses). The 14 free-energy barriers to a layer's decomposition on metals were 51% off, mostly too high, which misses, and is no better than guessing one value for all (rev-vdW-DF2 was 50% off, and misses). The worst was four times too high, in a perfect layer that left its fragments no free site, and 3 more layers gave no value. The 10 chances that a precursor reacts at a collision were 4.2 decades off, too high in 8, which misses, and is no better than guessing one value for all (rev-vdW-DF2 was 4.0 decades off, too high in 8, and misses). About half of those references are our estimates from the dose that saturates a face, whereas the calculation is for its best site. The 12 chances that H₂ or CH₄ reacts at a collision with a metal were 1.6 decades off, too high in 12, which passes (rev-vdW-DF2 was 1.0 decades off, too high in 10, and passes). The 43 full layers' densities were 27% off, which misses. On metals the outcome was right for 42 of 43 molecules that react on heating, and 18 of 27 that leave whole, which misses. Another 5 of its slowest cases hadn't ended. No rate was checked for a precursor of Mo, Ru or Hf, on a native oxide, or for any precursor on a layer. These are calculated steps on ideal slabs, and no forecast of whether or where a film grows, even where the methods agree. A rule that we built on such steps called 22 of 50 published cases of selective deposition rightly (44%), where always saying “no selectivity” gets 25."], "members": [{"member": "Ge(100)-(2×1), with one H on each dimer atom", "note": "Ge–H* + Si₃H₈ → Ge–SiH(SiH₃)₂* + H₂. In r²SCAN+rVV10 that rate is 10^-12.8 s⁻¹. Our H-terminated Ge(100) is taken to keep all its H, but a dimer's loss of H₂ costs only 1.3 eV on average in r²SCAN+rVV10. So a hot face has some bare dimers, whose reactions are left out, and can outweigh those that are given.", "r²SCAN+rVV10": 2.68, "rev-vdW-DF2": 2.41, "optB88-vdW": 2.29, "HSE06-D3(BJ)": 2.43, "ωB97M-V": 2.94}, {"member": "Si(100)-(2×1), with one Cl on each dimer atom", "note": "Cl* + Si₃H₈ → H* + SiH(SiH₃)₂Cl. In r²SCAN+rVV10 that rate is 10^-14.0 s⁻¹.", "r²SCAN+rVV10": 2.81, "rev-vdW-DF2": 2.69, "optB88-vdW": 2.59, "HSE06-D3(BJ)": 2.67, "ωB97M-V": 2.83}, {"member": "Si(100)-(2×1), with one H on each dimer atom", "note": "Si–H* + Si₃H₈ → Si–SiH₃* + SiH₃(SiH₃). In r²SCAN+rVV10 that rate is 10^-17.1 s⁻¹. Our H-terminated Si(100) is taken to keep all its H, but a dimer's loss of H₂ costs only 2.2 eV on average in r²SCAN+rVV10. So a hot face has some bare dimers, whose reactions are left out, and can outweigh those that are given.", "r²SCAN+rVV10": 3.12, "rev-vdW-DF2": 3.07, "optB88-vdW": 3.09, "HSE06-D3(BJ)": 2.98, "ωB97M-V": 3.44}, {"member": "Si(110), with one H on each top Si atom", "note": "Si–H* + Si₃H₈ → Si–SiH₃* + SiH₃(SiH₃). In r²SCAN+rVV10 that rate is 10^-20.2 s⁻¹.", "r²SCAN+rVV10": 3.45, "rev-vdW-DF2": 3.4, "optB88-vdW": 3.42, "HSE06-D3(BJ)": 3.3, "ωB97M-V": 3.78}, {"member": "Si₀.₅Ge₀.₅(100)-(2×1), with one Cl on each dimer atom", "note": "Cl* + Si₃H₈ → H* + SiH(SiH₃)₂Cl. In r²SCAN+rVV10 that rate is 10^-12.5 s⁻¹.", "r²SCAN+rVV10": 2.65, "rev-vdW-DF2": 2.57, "optB88-vdW": 2.43, "HSE06-D3(BJ)": 2.51, "ωB97M-V": 2.52}, {"member": "Si₀.₅Ge₀.₅(100)-(2×1), with one H on each dimer atom", "note": "Ge–H* + Si₃H₈ → Ge–SiH(SiH₃)₂* + H₂. In r²SCAN+rVV10 that rate is 10^-14.9 s⁻¹. Our H-terminated SiGe(100) is taken to keep all its H, but a dimer's loss of H₂ costs only 1.7 eV on average in r²SCAN+rVV10. So a hot face has some bare dimers, whose reactions are left out, and can outweigh those that are given.", "r²SCAN+rVV10": 2.9, "rev-vdW-DF2": 2.63, "optB88-vdW": 2.54, "HSE06-D3(BJ)": 2.61, "ωB97M-V": 3.03}, {"member": "amorphous Al₂O₃ with 7.2 OH per nm²", "note": "O–H* + Si₃H₈ → O–SiH₂(SiH₃)* + SiH₄. In r²SCAN+rVV10 that rate is 10^-4.3 s⁻¹. One of the face's protons moved to, or well towards, another atom under the bound molecule. The binding includes that, and no barrier to it was searched for.", "r²SCAN+rVV10": 1.8, "rev-vdW-DF2": 1.92, "optB88-vdW": 1.75, "HSE06-D3(BJ)": 1.57, "ωB97M-V": 1.76}, {"member": "amorphous HfO₂ with 6.7 OH per nm²", "note": "O–H* + Si₃H₈ → O–SiH(SiH₃)₂* + H₂. In r²SCAN+rVV10 that rate is 10^-4.2 s⁻¹.", "r²SCAN+rVV10": 1.79, "rev-vdW-DF2": 1.9, "optB88-vdW": 1.74, "HSE06-D3(BJ)": 1.62, "ωB97M-V": 1.79}, {"member": "amorphous SiO₂ with 4.1 OH per nm²", "note": "O–H* + Si₃H₈ → O–SiH(SiH₃)₂* + H₂. In r²SCAN+rVV10 that rate is 10^-9.9 s⁻¹.", "r²SCAN+rVV10": 2.38, "rev-vdW-DF2": 2.35, "optB88-vdW": 2.17, "HSE06-D3(BJ)": 2.31, "ωB97M-V": 2.59}, {"member": "amorphous Si₂N₂O with 1.7 NH₂, 3.4 OH and 3.4 NH per nm²", "note": "O–H* + Si₃H₈ → O–SiH(SiH₃)₂* + H₂. In r²SCAN+rVV10 that rate is 10^-8.8 s⁻¹.", "r²SCAN+rVV10": 2.27, "rev-vdW-DF2": 2.26, "optB88-vdW": 2.13, "HSE06-D3(BJ)": 2.12, "ωB97M-V": 2.3}, {"member": "amorphous Si₃N₄ with 4.3 NH₂ and 4.3 NH per nm²", "note": "N–H* + Si₃H₈ → N–SiH₂(SiH₃)* + SiH₄. Its saddle is very loose, or another motion's. In r²SCAN+rVV10 that rate is 10^-7.0 s⁻¹.", "r²SCAN+rVV10": 2.08, "rev-vdW-DF2": 2.04, "optB88-vdW": 1.9, "HSE06-D3(BJ)": 1.77, "ωB97M-V": 1.96}, {"member": "bare Ge(100), with buckled dimers (p(2×2))", "note": "Si₃H₈ → SiH(SiH₃)₂* + H*. In r²SCAN+rVV10 that rate is 10^1.8 s⁻¹. Scissions were searched for within a row of dimers. One across the trough between two rows is given only if a pose fell that way, and its top might be lower, as one molecule's was by 0.25 eV.", "r²SCAN+rVV10": 1.16, "rev-vdW-DF2": 1.37, "optB88-vdW": 1.34, "HSE06-D3(BJ)": 1.02}, {"member": "bare Si₀.₅Ge₀.₅(100), with buckled dimers (p(2×2))", "note": "Si₃H₈ → SiH(SiH₃)₂* + H*. In r²SCAN+rVV10 that rate is 10^3.9 s⁻¹. Scissions were searched for within a row of dimers. One across the trough between two rows is given only if a pose fell that way, and its top might be lower, as one molecule's was by 0.25 eV.", "r²SCAN+rVV10": 0.95, "rev-vdW-DF2": 1.14, "optB88-vdW": 1.1, "HSE06-D3(BJ)": 0.9}, {"member": "dried amorphous SiO₂, with strained, exposed Si and 1.4 free OH per nm²", "note": "Si₃H₈ → SiH(SiH₃)₂* + H*, opening one of the face's Si–O bonds. In r²SCAN+rVV10 that rate is 10^-1.2 s⁻¹.", "r²SCAN+rVV10": 1.48, "rev-vdW-DF2": 1.53, "optB88-vdW": 1.36, "HSE06-D3(BJ)": 1.34, "ωB97M-V": 1.48}, {"member": "methylated amorphous SiO₂ (a model of SiOCH), with 2.8 Si–CH₃ and 1.4 OH per nm²", "note": "O–H* + Si₃H₈ → O–SiH(SiH₃)₂* + H₂. In r²SCAN+rVV10 that rate is 10^-10.9 s⁻¹.", "r²SCAN+rVV10": 2.48, "rev-vdW-DF2": 2.47, "optB88-vdW": 2.31, "HSE06-D3(BJ)": 2.36, "ωB97M-V": 2.56}], "agreement": {"margin": 0.05, "all methods": {"on_each_member's_sign": {"agree": 15, "disagree": 0}, "on_each_pair's_order": {"agree": 95, "disagree": 5, "too_close_to_tell": 5}}, "rev-vdW-DF2 against r²SCAN+rVV10": {"on_each_member's_sign": {"agree": 15, "disagree": 0}, "on_each_pair's_order": {"agree": 101, "disagree": 2, "too_close_to_tell": 2}, "mean_difference": -0.0167, "mean_absolute_difference_as_percent_of_the_mean_size": 4.7, "mean_absolute_difference_in_changes_between_members_as_percent_of_their_mean_size": 19.1}, "optB88-vdW against r²SCAN+rVV10": {"on_each_member's_sign": {"agree": 15, "disagree": 0}, "on_each_pair's_order": {"agree": 99, "disagree": 0, "too_close_to_tell": 6}, "mean_difference": -0.123, "mean_absolute_difference_as_percent_of_the_mean_size": 7.4, "mean_absolute_difference_in_changes_between_members_as_percent_of_their_mean_size": 21.5}, "HSE06-D3(BJ) against r²SCAN+rVV10": {"on_each_member's_sign": {"agree": 15, "disagree": 0}, "on_each_pair's_order": {"agree": 101, "disagree": 1, "too_close_to_tell": 3}, "mean_difference": -0.166, "mean_absolute_difference_as_percent_of_the_mean_size": 7.3, "mean_absolute_difference_in_changes_between_members_as_percent_of_their_mean_size": 9.6}, "ωB97M-V against r²SCAN+rVV10": {"on_each_member's_sign": {"agree": 13, "disagree": 0}, "on_each_pair's_order": {"agree": 72, "disagree": 2, "too_close_to_tell": 4}, "mean_difference": 0.0838, "mean_absolute_difference_as_percent_of_the_mean_size": 5.2, "mean_absolute_difference_in_changes_between_members_as_percent_of_their_mean_size": 27.2}}}]}